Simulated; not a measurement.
{"formula": "ZnBe3Te4", "space_group": "P-43m", "property": "point defect", "of": {"defect": "Zn on Be's site"}, "method": {"name": "DD-RSH-CAM supercell at one k-point, with the atoms held where r²SCAN left them after a search in PBEsol, and corrected for its size", "program": "VASP 6.6.1, with our DFT code for the band gap and the permittivities, and pydefect 0.10.1 for the correction", "known_error": "This sort of defect wasn't checked systematically, but donors' levels deeper than 0.1 eV were 0.4 eV from measured ones on average, and anion vacancies' 0.2 eV."}, "notes": ["Charges from +2 to −2 were calculated, in a supercell of 48 atoms whose images lie 10.0 Å apart. There, at one mean-value k-point, away from Γ, VASP relaxed twelve defect structures with PBEsol, and then, with r²SCAN, the best at each charge that the defect held. A relaxation stops, often at its first step in the second functional, once it is predicted to gain under 4 meV more in the first or 8 meV in the second, and that gain is counted. One that runs out of steps may have up to 50 meV left. The size correction (after Kumagai and Oba) uses a static permittivity of 8.8.", "An electron that might trap itself beside it wasn't sought. Only the nearest neighbours are listed, so longer bonds may be left out.", "The remaining notes are on the crystal's structure and ground state.", "The gap in r²SCAN is typically 20 to 30% too narrow, by our tests.", "With spin–orbit coupling a gap in r²SCAN is usually too narrow, so it needn't be nearer the real one than the gap without."], "structure": {"cell": {"a": 5.777}, "sites": [["Zn", "1a", 0, 0, 0], ["Be", "3c", 0, 0.5, 0.5], ["Te", "4e", 0.2595, 0.2595, 0.2595]], "relaxed_in": "r²SCAN", "starting_structure": "a calculated one, made by putting other elements into a structure from the Materials Project or the Crystallography Open Database and relaxing it with the learned potential PET-OMat"}, "values": {"host_band_gap_eV": 3.01, "stable_charges": [0], "transition_levels": []}, "ground_state": {"method": "r²SCAN", "program": "our DFT code", "energy_above_hull_meV_per_atom": 17, "magnetic_order": "none"}, "notes_on_the_results": {"notes": ["VASP then ran DD-RSH-CAM on one of the defect's structures and on the perfect cell, with the atoms held. Those are the states that were stable in r²SCAN or might become so, and the hybrid hasn't tested any other charge. The valence-band top is the perfect cell's highest level, moved by r²SCAN's step from its k-point to the true top, and the gap of 3.0 eV is DD-RSH-CAM's by our DFT code. These values leave out spin–orbit coupling, which narrows the ground state's gap by 0.28 eV. DD-RSH-CAM's share of exact exchange falls from 100% at short range to 14% at long range, which is the inverse of the crystal's electronic permittivity, and is half way between at 0.4 Å.", "The defect is neutral at every Fermi level, with no level found in the gap. No positive state was found to be stable in the gap. No negative state was found to be stable in the gap.", "Counting from the valence-band top, the study from r²SCAN's energies, in HSE06's gap of 2.7 eV, has no level in the gap.", "At a charge of 0, it has 4 Te at 2.62 Å, where Be had 4 Te at 2.47 Å."]}, "run_times": {"this_property": ["Our DFT code, r²SCAN DFPT permittivity and Born charges with their ground state (8 atoms, 5×5×5 k-mesh, further k-points of its own for the field's response): 22 s on 4 vCPUs (AMD EPYC).", "Our DFT code, RPA@r²SCAN dielectric matrix at one q-point with its ground state (8 atoms, 4 k-points, 804 empty bands, 150 eV screening cutoff): 13 s on 16 vCPUs (AMD EPYC).", "Our DFT code, DD-RSH-CAM single point (8 atoms, 54 k-points): 21 s on 16 vCPUs (AMD EPYC).", "Our DFT code, r²SCAN single point (8 atoms, 54 k-points): 6 s on 4 vCPUs (AMD EPYC).", "Our DFT code, HSE06 single point (8 atoms, 54 k-points): 15 s on 16 vCPUs (AMD EPYC).", "Our DFT code, r²SCAN single point with band energies (8 atoms, 5×5×5 k-mesh, bands at 4 k-points): 8 s on 4 vCPUs (AMD EPYC).", "Our DFT code, r²SCAN DFPT Γ-point phonons, permittivity and Born charges with their ground state (8 atoms, 5×5×5 k-mesh, further k-points of its own for the field's response): 18 s on 16 vCPUs (AMD EPYC).", "pydefect, finite-size charge corrections, 10 runs: 1 to 2 s each on 4 vCPUs (AMD EPYC), summing to 18 s.", "Its runs, timed or not, include those on the perfect crystal, and the semilocal search for the defect's structures."]}}